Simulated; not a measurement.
{"formula": "MgMnRu2C", "space_group": "P4/mmm", "property": "magnetocrystalline anisotropy and orbital moments", "method": {"name": "r²SCAN with spin–orbit coupling, in the projected form, by second variation, summed by tetrahedra", "program": "dft", "known_error": "On 20 ferromagnetic metals in our tests, given their measured structures and orders, it had the measured easy direction for 16 and the anisotropy constant within a factor of two for 10, but another order can reverse its sign. r²SCAN has no unique form for spins that can tilt. On 60 random magnets with small cells, in the DFT code but with smearing, older PAW data and coarser k-meshes, the spin–orbit part in its multicollinear form, which we trust less, differed from the projected form's by a median of 21%, and had the other sign for 6. In the projected form, second variation came within 10% of self-consistent runs for 56 of the 58 of those that had both."}, "notes": ["The anisotropy is for 0 K, and includes the dipolar energy. We haven't tested the orbital moments against measurements.", "The remaining notes are on the crystal's structure and ground state.", "r²SCAN can give a metal moments that are too large, or that the real one lacks, and can choose the wrong order."], "caution": "The crystal's structure or ground state is in some doubt; see the notes after the results.", "values": {"anisotropy_constant_MJ_per_m3": 2.35, "anisotropy_energy_meV_per_magnetic_atom": 0.95, "easy_axis": "a", "hard_axis": "b", "direction_is_clear_of_the_k_point_error": true, "orbital_moments_μB": {"spins along a": {"Mn": 0.043, "Ru": 0.046, "C": -0.004}, "spins along c": {"Mn": 0.027, "Ru": 0.022, "C": 0.0}}}, "structure": {"cell": {"a": 4.071, "c": 3.914}, "sites": [["Mg", "1a", 0, 0, 0], ["Mn", "1c", 0.5, 0.5, 0], ["Ru", "2e", 0, 0.5, 0.5], ["C", "1d", 0.5, 0.5, 0.5]], "relaxed_in": "r²SCAN", "starting_structure": "a calculated one from the Alexandria database"}, "ground_state": {"method": "r²SCAN", "program": "dft", "energy_above_hull_meV_per_atom": 42, "magnetic_order": "antiferromagnetic"}, "notes_on_the_results": {"notes": ["In the calculated order, spins are parallel out to 3.91 Å, and opposed in half of the Mn–Mn pairs at 4.07 Å and in half at 5.65 Å. The real crystal's pattern can be another.", "Spin–orbit coupling is added to the collinear state by second variation. In r²SCAN the spin moments within atomic spheres are Mn ±2.95; Ru ±0.32 and 0.00; C ±0.07 μB. The magnetic atoms are taken to be those of Mn.", "The easiest direction is a. Spins along c cost 0.95 meV per magnetic atom more, and along b, the hardest, 1.00. The barrier between the first two is K = 2.35 MJ/m³, to within about 0.10 from the k-points and how they are summed. The order has less symmetry than the crystal, and this is for the domain whose spins are reversed by the shortest step along b and kept by that along a.", "In meV per magnetic atom, the energy along c less that along a is made of +0.95 from spin–orbit coupling in second variation with smearing, +0.00 from removing the smearing and +0.00 from the dipolar fields between the atoms (without a sample's shape). Half the change in each element's spin–orbit energy is Mg +0.00, Mn +0.45, Ru +0.51, C +0.00. That splits what two elements cause together equally between them, and would add up to the first part if second order were exact.", "Orbital moments are means over a site's atoms, projected on orthogonalised (Löwdin) atomic orbitals, in second variation, and positive where parallel to the atom's spin.", "The dipolar part is summed over the spin density of the run without spin–orbit coupling. It leaves out each atom's field on itself, taking an atom to be all the points that lie nearest to it. With touching spheres as the atoms, it would be +0.03 meV per magnetic atom, in place of +0.00.", "In its projected form, r²SCAN sees the spin density only along the direction that is being tested, so a tilt of the spins away from that direction has no exchange field.", "The finest k-mesh has 3,600 points. The directions' energies are summed on it by tetrahedra, which have no smearing but converge more slowly with the k-mesh. The density, the spin and orbital moments and the elements' shares have a Gaussian smearing of 0.1 eV. The PAW data and the cutoff, of 528 eV, are the defaults of the DFT code.", "The remaining notes are on the crystal's structure and ground state.", "In its magnetic order, a distortion strains the crystal by up to 0.3%, which is averaged out in the structure that is given."]}, "run_times": {"this_property": ["r²SCAN single point (10 atoms, 450 k-points, spin-polarised): 36 s on 4 vCPUs (Intel Xeon).", "NumPy and SciPy, dipolar sum over the spin density: 5 s on 4 vCPUs (Intel Xeon).", "r²SCAN single point with force-theorem magnetic anisotropy, continued from the converged state (10 atoms, 450 k-points, 3,600-point k-mesh for the non-self-consistent bands, spin-polarised): 5.6 min on 4 vCPUs (Intel Xeon).", "Together these used 25 vCPU-minutes."]}}